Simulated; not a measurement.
{"formula": "Fe(CO3)2", "space_group": "P-3", "property": "altermagnetism and spin splitting", "method": {"name": "r²SCAN+U+rVV10 (U = 2.5 eV on Fe)", "program": "dft", "known_error": "Its classing of a given order agreed with a second analysis for all 137 antiferromagnets in our tests, so it is as sure as the calculated order and structure."}, "notes": ["These values belong to the calculated collinear order, which may well not be the real one, and another order would have others.", "The remaining notes are on the crystal's structure and ground state.", "r²SCAN+U+rVV10 can choose the wrong magnetic order, or give one to a crystal that really has none."], "caution": "The crystal's structure or ground state is in some doubt; see the notes after the results.", "structure": {"cell": {"a": 4.655, "c": 4.909}, "sites": [["Fe", "1a", 0, 0, 0], ["C", "2d", "1/3", "2/3", 0.2308], ["O", "6g", 0.0727, 0.381, 0.2312]], "relaxed_in": "r²SCAN+U+rVV10 (U = 2.5 eV on Fe)", "starting_structure": "a calculated one from the Materials Project"}, "values": {"is_altermagnet": false, "largest_spin_moment_within_a_sphere_μB": 3.91}, "ground_state": {"method": "r²SCAN+U+rVV10", "program": "dft", "energy_above_hull_meV_per_atom": 100, "magnetic_order": "antiferromagnetic", "kind_of_order_is_decided_in_this_method": false}, "notes_on_the_results": {"notes": ["In the calculated order, spins are parallel out to 4.65 Å, and opposed in all of the Fe–Fe pairs at 4.91 Å and in all at 6.77 Å. The real crystal's pattern can be another.", "It isn't an altermagnet, since a translation takes one spin's atoms to the other's, which makes the two spins' bands the same at every k-point. None of the orders that were searched is one.", "The remaining notes are on the crystal's structure and ground state.", "The crystal's relaxation moved far from the starting structure.", "The crystal's relaxation began in space group P-1 with 36 atoms in the primitive cell, and ended within 0.03 Å of the higher symmetry of space group P-3.", "The magnetic order is undecided, since the lowest states are too close to rank with confidence.", "The ground state's Fermi level lies about 0.4 eV below a gap of about 1.6 eV, with 2 holes between them for every 18 atoms.", "The crystal comes out as a metal with its U, which suits insulators: a U favours moments, and an order of charges or orbitals that would open a gap can be missed."]}}